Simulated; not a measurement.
{"formula": "CrZrTiO6", "space_group": "P4_2nm", "property": "magnetic ordering temperature, exchange couplings and magnons", "method": {"name": "r²SCAN+U (U = 1 eV on Cr and 1.4 eV on Ti) fit to collinear orders' energies, with a classical Monte Carlo", "program": "The DFT code and UppASD 6.0.2", "known_error": "On oxides and fluorides with a U it was mostly too low, and came within a quarter of the measured ordering temperature for 7 of 9 in our first test but only 1 of 11 in a second, where it gave 0.1 to 2 times the measured one, and it was far too high for a ferromagnetic iodide."}, "notes": ["The couplings are from the energies of collinear orders, with the relaxed crystal held. 14 runs were made, in cells of up to 36 atoms. The k-meshes have 50 to 100 points.", "The magnons are from linear spin-wave theory without anisotropy.", "The Curie–Weiss temperature is much rougher than an ordering temperature, and can have the wrong sign where couplings compete.", "A coupling's neighbours are the number of such pairs that an atom of its first site has, on average.", "With the same couplings, quantum spins S would have mean-field and Curie–Weiss temperatures (S + 1)/S times as large as these classical ones.", "With a U the couplings and magnons may still be too strong. Classical spins order too low, which can hide that in the temperature.", "The remaining notes are on the crystal's structure and ground state.", "r²SCAN+U can choose the wrong magnetic order, or give one to a crystal that really has none."], "values": {"curie_temperature_K": 29, "mean_field_temperature_K": 37, "curie_weiss_temperature_K": 37, "model_keeps_the_order": true, "magnon_bandwidth_meV": 18, "spin_wave_stiffness_meV_Å2": 41, "exchange_stiffness_pJ_per_m": 0.33, "mean_spins_with_what_they_induce_μB": {"Cr": 2.0}, "chief_couplings": [{"pair": "Cr–Cr", "distance_Å": 4.63, "neighbours": 4, "J_meV": 1.5}, {"pair": "Cr–Cr", "distance_Å": 5.63, "neighbours": 4, "J_meV": 0.76}, {"pair": "Cr–Cr", "distance_Å": 5.63, "neighbours": 4, "J_meV": 0.21}, {"pair": "Cr–Cr", "distance_Å": 6.54, "neighbours": 2, "J_meV": -0.09}]}, "structure": {"cell": {"a": 4.625, "c": 9.162}, "sites": [["Cr", "2a", 0, 0, 0], ["Zr", "2a", 0, 0, 0.3304], ["Ti", "2a", 0, 0, 0.669], ["O", "4c", 0.1846, 0.1846, 0.8356], ["O", "4c", 0.202, 0.202, 0.1551], ["O", "4c", 0.2088, 0.2088, 0.5076]], "relaxed_in": "r²SCAN+U (U = 1 eV on Cr and 1.4 eV on Ti)", "starting_structure": "a calculated one from the Alexandria database"}, "ground_state": {"method": "r²SCAN+U", "program": "dft", "energy_above_hull_meV_per_atom": 103, "magnetic_order": "ferromagnetic"}, "notes_on_the_results": {"notes": ["They are fitted to E = −Σ J e·e over pairs of unit vectors, so a positive J favours parallel spins. There are 5 couplings, out to 9.2 Å, which take in those of longer bonds. Of the couplings, 1 is too small to tell from none, and taken as none. The fit has no separate term for 3 bonds within that reach, the shortest at 6.54 Å, so their couplings are either missing or taken in by others. The fit misses the energies by 0.01 meV per spin, where those energies span 9.1 meV per spin.", "All of one atom's couplings add up to: Cr +9.69 meV.", "In the model this order is stable against every small turn, so no spiral, canting or other order lies lower.", "The remaining notes are on the crystal's structure and ground state.", "In our tests on oxides of tetravalent or pentavalent Cr, so narrow a gap in r²SCAN with a U was typically a quarter of HSE06's. So it may be several times too narrow, though the only one that we could set against measurement was too wide."]}, "run_times": {"this_property": ["r²SCAN+U single point, 2 runs (18 atoms, 100 k-points, spin-polarised): 29 to 38 s each on 4 vCPUs (AMD EPYC).", "r²SCAN+U single point, 12 runs (36 atoms, spin-polarised): from 18 s (50 k-points) to 49 s (60 k-points) on 16 vCPUs (AMD EPYC), summing to 5.7 min.", "UppASD, classical Heisenberg Monte Carlo temperature scan with the model's ground state and spin waves (2 spins and 14 couplings per cell, supercells of some thousands of spins): 26 s on 16 vCPUs (AMD EPYC).", "Together these used 1.7 vCPU-hours."]}}